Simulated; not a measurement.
{"formula": "CuSnSbS4", "space_group": "Imma", "property": "electric field gradients and quadrupole couplings", "method": {"name": "r²SCAN", "program": "dft", "known_error": "In our tests on 74 crystals, 83 quadrupole couplings of various elements lay typically 10% from the measured ones, and within 25% four times in five, though small ones can be far off."}, "notes": ["The gradients are for atoms at rest. Vzz is the tensor's principal value of largest size. A coupling is the size of eQVzz/h, for the isotope's tabulated quadrupole moment Q (Stone, IAEA, INDC(NDS)-0833, 2021). A site's number counts its element's sites in the structure's order.", "Spin–orbit coupling is left out, which can move the gradients at and beside Sn and Sb. In our tests it moved some heavy elements' by next to nothing, and Bi's in Bi₂Se₃ by over half.", "The remaining notes are on the crystal's structure and ground state.", "r²SCAN puts Cu's and Ag's filled d levels too high, so such a compound's gap is typically 0.6 to 1.1 eV too narrow, and can close."], "caution": "Some of these results are doubtful; see the notes after them.", "values": {"sites": {"Cu": {"Vzz_1e21_V_per_m2": 1.31, "asymmetry": 0.8, "Vzz_axis": "along b", "isotope": "63Cu", "quadrupole_coupling_size_MHz": 6.98, "highest_NQR_line_MHz": 3.85}, "Sn": {"Vzz_1e21_V_per_m2": -3.96, "asymmetry": 0.34}, "Sb": {"Vzz_1e21_V_per_m2": -2.91, "asymmetry": 0.31, "isotope": "121Sb", "quadrupole_coupling_size_MHz": 38.3, "highest_NQR_line_MHz": 11.3}, "S1": {"Vzz_1e21_V_per_m2": -4.82, "asymmetry": 0.95, "isotope": "33S", "quadrupole_coupling_size_MHz": 8.08, "highest_NQR_line_MHz": 4.61}, "S2": {"Vzz_1e21_V_per_m2": -4.63, "asymmetry": 0.35, "isotope": "33S", "quadrupole_coupling_size_MHz": 7.77, "highest_NQR_line_MHz": 3.96}}}, "structure": {"cell": {"a": 7.512, "b": 7.683, "c": 10.589}, "sites": [["Cu", "4e", 0, 0.25, 0.6316], ["Sn", "4a", 0, 0, 0], ["Sb", "4c", 0.25, 0.25, 0.25], ["S", "8h", 0, 0.0059, 0.7557], ["S", "8i", 0.2415, 0.25, 0.9916]], "relaxed_in": "r²SCAN", "starting_structure": "a calculated one from the Alexandria database"}, "ground_state": {"method": "r²SCAN", "program": "dft", "energy_above_hull_meV_per_atom": 64, "magnetic_order": "none"}, "notes_on_the_results": {"notes": ["By Löwdin's projections, Cu's d orbitals hold 9.75 electrons, and dxy + dx²−y² − (dxz + dyz)/2 − dz² is +0.03, with z along the axis of Vzz. These counts move charge from anions to cations, so they compare only between sites with like neighbours, and to about 0.03 electron. A positive imbalance makes Vzz more positive, but uneven p orbitals, which aren't counted, often outweigh it.", "At Sn, Sb, S1 and S2, a coarser mesh of k-points may change the gradient by up to a quarter, or by 0.04 × 10²¹ V/m² where it is small.", "Where the asymmetry is near 1, Vzz's sign and axis say little."]}, "run_times": {"this_property": ["r²SCAN single point with electric field gradients, 2 runs (14 atoms): 11 s (300 k-points) and 15 s (600 k-points) on 16 vCPUs (AMD EPYC).", "r²SCAN single point (14 atoms, 300 k-points): 16 s on 16 vCPUs (AMD EPYC).", "Together these used 11 vCPU-minutes."]}}